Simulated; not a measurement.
{"formula": "Cr3MnAl2", "space_group": "P4mm", "property": "magnetocrystalline anisotropy and orbital moments", "method": {"name": "r²SCAN with spin–orbit coupling, in the projected form, by second variation, summed by tetrahedra", "program": "dft", "known_error": "On 20 ferromagnetic metals in our tests, given their measured structures and orders, it had the measured easy direction for 16 and the anisotropy constant within a factor of two for 10, but another order can reverse its sign. r²SCAN has no unique form for spins that can tilt. On 60 random magnets with small cells, in the DFT code but with smearing, older PAW data and coarser k-meshes, the spin–orbit part in its multicollinear form, which we trust less, differed from the projected form's by a median of 21%, and had the other sign for 6. In the projected form, second variation came within 10% of self-consistent runs for 56 of the 58 of those that had both."}, "notes": ["The anisotropy is for 0 K, and includes the dipolar energy. We haven't tested the orbital moments against measurements.", "The remaining notes are on the crystal's structure and ground state.", "r²SCAN puts the magnetic metals Cr, Fe and Co too low in energy beside many of their compounds, so one that has been made can seem unstable, most of all where that element is among its competing phases.", "r²SCAN can give a metal moments that are too large, or that the real one lacks, and can choose the wrong order.", "r²SCAN's large moments on Cr made several metals' volumes over 5% too large in our tests."], "values": {"anisotropy_constant_MJ_per_m3": -0.099, "anisotropy_energy_meV_per_magnetic_atom": -0.013, "easy_plane_at_right_angles_to": "c", "direction_is_clear_of_the_k_point_error": true, "spin_magnetisation_T": 0.09, "orbital_moments_μB": {"spins along c": {"Cr1": -0.011, "Cr2": -0.009, "Cr3": -0.011, "Mn": 0.012}, "spins along a": {"Cr1": -0.007, "Cr2": -0.007, "Cr3": -0.007, "Mn": 0.011}}}, "structure": {"cell": {"a": 3.049, "c": 8.81}, "sites": [["Cr", "1a", 0, 0, 0], ["Cr", "1a", 0, 0, 0.348], ["Cr", "1b", 0.5, 0.5, 0.4979], ["Mn", "1b", 0.5, 0.5, 0.8444], ["Al", "1a", 0, 0, 0.6728], ["Al", "1b", 0.5, 0.5, 0.1743]], "relaxed_in": "r²SCAN", "starting_structure": "a calculated one from the Materials Project"}, "ground_state": {"method": "r²SCAN", "program": "dft", "energy_above_hull_meV_per_atom": 49, "magnetic_order": "ferrimagnetic"}, "notes_on_the_results": {"notes": ["In the calculated order, spins are opposed in all of the Cr2–Cr3 pairs at 2.53 Å and in all of the Cr1–Mn pairs at 2.55 Å. An element's sites are numbered as they come in the structure. The real crystal's pattern can be another.", "Spin–orbit coupling is added to the collinear state by second variation. In r²SCAN the spin moments within atomic spheres are Cr1 −2.59, Cr2 −2.50, Cr3 2.55, Mn 3.33, Al1 −0.09, Al2 0.09 μB. The magnetic atoms are taken to be those of Cr1, Cr2, Cr3 and Mn.", "The spins lie in the plane at right angles to c. Along c they cost 0.0126 meV per magnetic atom more, so K = −0.099 MJ/m³, to within about 0.022 from the k-points and how they are summed.", "In meV per magnetic atom, the energy along a less that along c is made of +0.0228 from spin–orbit coupling in second variation with smearing, +0.0003 from removing the smearing and −0.0357 from the dipolar fields between the atoms (without a sample's shape). Half the change in each element's spin–orbit energy is Cr +0.0226, Mn +0.0002, Al +0.0003. That splits what two elements cause together equally between them, and would add up to the first part if second order were exact.", "Orbital moments are means over a site's atoms, projected on orthogonalised (Löwdin) atomic orbitals, in second variation, and positive where parallel to the atom's spin.", "The anisotropy field 2|K|/M would be 2.68 T, but no field, magnetic hardness or energy product is given as a value where μ₀M is under 0.2 T.", "The dipolar part is summed over the spin density of the run without spin–orbit coupling. It leaves out each atom's field on itself, taking an atom to be all the points that lie nearest to it. With touching spheres as the atoms, it would be −0.0352 meV per magnetic atom, in place of −0.0357.", "In its projected form, r²SCAN sees the spin density only along the direction that is being tested, so a tilt of the spins away from that direction has no exchange field.", "The finest k-mesh has 3,456 points. The directions' energies are summed on it by tetrahedra, which have no smearing but converge more slowly with the k-mesh. The density, the spin and orbital moments and the elements' shares have a Gaussian smearing of 0.1 eV. The PAW data and the cutoff, of 528 eV, are the defaults of the DFT code."]}, "run_times": {"this_property": ["r²SCAN single point (6 atoms, 432 k-points, spin-polarised): 14 s on 4 vCPUs (Intel Xeon).", "NumPy and SciPy, dipolar sum over the spin density: 2 s on 4 vCPUs (Intel Xeon).", "r²SCAN single point with force-theorem magnetic anisotropy, continued from the converged state (6 atoms, 432 k-points, 3,456-point k-mesh for the non-self-consistent bands, spin-polarised): 1.8 min on 4 vCPUs (Intel Xeon).", "Together these used 8.2 vCPU-minutes."]}}